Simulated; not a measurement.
{"formula": "Ti2SeS3", "space_group": "Pm", "property": "orbital make-up of the electronic states", "method": {"name": "r²SCAN+rVV10, with Löwdin's projections of the states", "program": "our DFT code", "known_error": "In our tests on 61 crystals, our DFT code and VASP agreed within 0.05 eV on a centre and 1 point on a share nine times in ten, but another choice of orbitals often changes a share by 10 to 60% of itself, and typically moves a centre by 0.1 eV, or by 0.3 for an early metal's d and 0.7 for a metal's p."}, "notes": ["Our DFT code projects the states on free atoms' orbitals, made orthogonal by Löwdin's method, and our own script averages over energy, so counts and shares are approximate.", "A shell's centre is the mean energy of the middle 80% of its filled states, over all its element's atoms, and its marks are the means around their 10% and 90% points. Its count includes its share of the bonds, so a formally empty shell has one too.", "Energies are from the Fermi level, and states are counted down to −17 eV. A shell may have gaps between its marks, so its centre is a mean and needn't be a level. Weight in a distant band can pull a mark far out, and the centre too.", "Densities of states are of both spins, and are converged to about 5%, except beside narrow peaks and in dips. Those at the Fermi level are averaged over about 0.1 eV, so beside a steep edge they take in its tail.", "The rest of the states lies in shells that aren't named, such as most elements' outer s, or in no orbital, as between the atoms. Most metals' empty p shells aren't projected on, so their neighbours' counts and shares take in part of that weight.", "These states are calculated without spin–orbit coupling, which would split Se 4p."], "caution": "The crystal's structure or ground state is in some doubt; see the notes after the results.", "structure": {"cell": {"a": 5.964, "b": 3.441, "c": 5.858, "beta": 89.93}, "sites": [["Ti", "1a", 0, 0, 0], ["Ti", "1b", 0.493, 0.5, 0.004], ["Se", "1a", 0.6635, 0, 0.7318], ["S", "1a", 0.3299, 0, 0.2382], ["S", "1b", 0.1631, 0.5, 0.7607], ["S", "1b", 0.8285, 0.5, 0.2339]], "relaxed_in": "r²SCAN+rVV10", "starting_structure": "a calculated one from the Open Quantum Materials Database"}, "values": {"filled_shells": {"Ti 3d": {"electrons_per_atom": 2.6, "centre_eV": null, "lower_mark_eV": null, "upper_mark_eV": -1.6}, "Se 4p": {"electrons_per_atom": 4.4, "centre_eV": -2.75, "lower_mark_eV": -4.8, "upper_mark_eV": -1.1}, "S 3p": {"electrons_per_atom": 4.5, "centre_eV": -3.26, "lower_mark_eV": -4.9, "upper_mark_eV": -1.5}}, "states_at_the_fermi_level_per_eV_per_atom": 0.054, "mean_states_per_eV_per_atom_in_ranges_from_the_fermi_level": {"−1.5 to 0 eV": 0.3, "−0.3 to 0 eV": 0.049, "0 to 0.3 eV": 0.21, "0 to 1.5 eV": 0.68}, "shares_at_the_fermi_level_percent": {"Ti 3d": 65, "S 3p": 21, "Se 4p": 10, "the rest": 4}, "states_at_the_fermi_level_per_eV_per_atom_of_its_element": {"Ti 3d": 0.11, "Se 4p": 0.032, "S 3p": 0.023}}, "ground_state": {"method": "r²SCAN+rVV10", "program": "our DFT code", "energy_above_hull_meV_per_atom": 2, "magnetic_order": "none"}, "notes_on_the_results": {"notes": ["Part of Ti 3d lies far down, among the s bands, which pull its lower mark down to −8.1 eV, and can pull its centre too, which comes out at −3.33 eV, so neither is given as a value.", "Within 1.5 eV of the Fermi level the density of states, per eV and atom and averaged over about 0.1 eV, is highest (2.23) at the upper end of that range. Within 1.5 eV of the Fermi level it is lowest (0.031) at −0.05 eV.", "The remaining notes are on the crystal's structure and ground state.", "The ground state's bands, in r²SCAN+rVV10, touch or overlap only slightly, and that functional can close a real gap."]}, "run_times": {"this_property": ["Our DFT code, r²SCAN+rVV10 single point with density of states (6 atoms, 360 k-points, 2,299-point k-mesh for the density of states): 38 s on 16 vCPUs (AMD EPYC)."]}}